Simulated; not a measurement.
{"series": "The ions of Rh(NH2)X, in the gas", "what_changes": "the ligand X", "about": "These values are gathered from the members' own records, and the series may have further members that aren't given here. A pair of members is compared in the methods that have both. The methods disagree on it if two put it in opposite orders, each by more than any stated margin, and it's otherwise too close to tell if one is within that margin. Signs are counted likewise. A percentage is null where the mean size is within the margin. Agreement between methods doesn't show that they're right.", "quantities": [{"quantity": "the vertical ionisation energy, in eV", "methods_and_checks": ["Single points in PySCF, in a triple-zeta basis with diffuse functions (quadruple zeta for CCSD(T)), on ωB97X-D3(BJ) structures, with a shared spin–orbit shift and, unless the value is vertical, zero-point energy. A member may never have been made. The check that follows covers only the members that are marked as within it. On 24 measured vertical ionisation energies of transition metals' compounds (d⁰ and d¹⁰ halides and oxides, metallocenes and two carbonyls), ωB97M-V is off by a mean of 0.22 eV (2.3%), which passes the limit of 5% that was set beforehand, as do its trends."], "members": [{"member": "RhF(NH2) (X = F)", "note": "In ωB97M-V, RhF(NH2)⁺ at the neutral's structure is a mixture of spins (⟨S²⟩ is 2.60, against 2.00 for a pure triplet), and no energy is corrected for that. The doublet of RhF(NH2) lies too close to its quartet to be sure of its spin.", "ωB97M-V": 9.3, "PBE0-D3(BJ)": 9.23, "r²SCAN-D4": 9.07, "B2GP-PLYP-D3(BJ)": 9.42, "CCSD(T)": 9.3}, {"member": "RhCl(NH2) (X = Cl)", "note": "The methods disagree on the spin of RhCl(NH2): the quartet is lower in PBE0-D3(BJ) and r²SCAN-D4, by up to 0.05 eV. The relaxed RhCl(NH2) is taken as the doublet in every method. In the reference determinant of CCSD(T), RhCl(NH2)⁺ at the neutral's structure is a mixture of spins (⟨S²⟩ is 2.40, against 2.00 for a pure triplet), which makes CCSD(T) and B2GP-PLYP-D3(BJ) less sure.", "ωB97M-V": 9.02, "PBE0-D3(BJ)": 8.79, "r²SCAN-D4": 8.55, "B2GP-PLYP-D3(BJ)": 9.27, "CCSD(T)": 8.91}, {"member": "Rh(NH2)2 (X = NH2, amido)", "note": "In ωB97M-V, Rh(NH2)2⁺ at the neutral's structure is a mixture of spins (⟨S²⟩ is 0.45, against 0.00 for a pure singlet), and no energy is corrected for that. In B2GP-PLYP-D3(BJ), Rh(NH2)2⁺ at the neutral's structure slid away from the electronic state that it started in.", "ωB97M-V": 7.97, "PBE0-D3(BJ)": 7.81, "r²SCAN-D4": 7.67, "B2GP-PLYP-D3(BJ)": 8.47, "CCSD(T)": 7.88}], "agreement": {"margin": 0.05, "all methods": {"on_each_member's_sign": {"agree": 3, "disagree": 0}, "on_each_pair's_order": {"agree": 3, "disagree": 0}}, "PBE0-D3(BJ) against ωB97M-V": {"on_each_member's_sign": {"agree": 3, "disagree": 0}, "on_each_pair's_order": {"agree": 3, "disagree": 0}, "mean_difference": -0.153, "mean_absolute_difference_as_percent_of_the_mean_size": 1.7, "mean_absolute_difference_in_changes_between_members_as_percent_of_their_mean_size": 12.0}, "r²SCAN-D4 against ωB97M-V": {"on_each_member's_sign": {"agree": 3, "disagree": 0}, "on_each_pair's_order": {"agree": 3, "disagree": 0}, "mean_difference": -0.333, "mean_absolute_difference_as_percent_of_the_mean_size": 3.8, "mean_absolute_difference_in_changes_between_members_as_percent_of_their_mean_size": 18.0}, "B2GP-PLYP-D3(BJ) against ωB97M-V": {"on_each_member's_sign": {"agree": 3, "disagree": 0}, "on_each_pair's_order": {"agree": 3, "disagree": 0}, "mean_difference": 0.29, "mean_absolute_difference_as_percent_of_the_mean_size": 3.3, "mean_absolute_difference_in_changes_between_members_as_percent_of_their_mean_size": 28.6}, "CCSD(T) against ωB97M-V": {"on_each_member's_sign": {"agree": 3, "disagree": 0}, "on_each_pair's_order": {"agree": 3, "disagree": 0}, "mean_difference": -0.0667, "mean_absolute_difference_as_percent_of_the_mean_size": 0.8, "mean_absolute_difference_in_changes_between_members_as_percent_of_their_mean_size": 8.3}}}, {"quantity": "the adiabatic ionisation energy, in eV", "methods_and_checks": ["Single points in PySCF, in a triple-zeta basis with diffuse functions (quadruple zeta for CCSD(T)), on ωB97X-D3(BJ) structures, with a shared spin–orbit shift and, unless the value is vertical, zero-point energy. A member may never have been made. Each ion has the lowest form that any start reached. Other isomers weren't searched for, and may lie lower. The check that follows covers only the members that are marked as within it. On 23 measured adiabatic ionisation energies of transition metals' compounds (small oxides, carbonyls, Cp compounds and three monofluorides), ωB97M-V is off by a mean of 0.22 eV (2.9%), which passes the limit of 5% that was set beforehand, as do its trends."], "members": [{"member": "RhF(NH2) (X = F)", "note": "The doublet of RhF(NH2) lies too close to its quartet to be sure of its spin. The singlet of RhF(NH2)⁺ lies too close to its triplet to be sure of its spin. Its own record has more doubts.", "ωB97M-V": 9.16, "PBE0-D3(BJ)": 9.04, "r²SCAN-D4": 8.83, "B2GP-PLYP-D3(BJ)": 9.25, "CCSD(T)": 9.09}, {"member": "RhCl(NH2) (X = Cl)", "note": "The methods disagree on the spin of RhCl(NH2): the quartet is lower in PBE0-D3(BJ) and r²SCAN-D4, by up to 0.05 eV. The relaxed RhCl(NH2) is taken as the doublet in every method.", "ωB97M-V": 8.8, "PBE0-D3(BJ)": 8.59, "r²SCAN-D4": 8.41, "B2GP-PLYP-D3(BJ)": 8.84, "CCSD(T)": 8.71}, {"member": "Rh(NH2)2 (X = NH2, amido)", "note": "The methods disagree on the spin of Rh(NH2)2⁺: the triplet is lower in r²SCAN-D4 and B2GP-PLYP-D3(BJ), by up to 0.15 eV. The relaxed Rh(NH2)2⁺ is taken as the singlet in every method. In ωB97M-V, Rh(NH2)2⁺ is a mixture of spins (⟨S²⟩ is 0.66, against 0.00 for a pure singlet), and no energy is corrected for that.", "ωB97M-V": 7.78, "PBE0-D3(BJ)": 7.62, "r²SCAN-D4": 7.51, "B2GP-PLYP-D3(BJ)": 7.95, "CCSD(T)": 7.77}], "agreement": {"margin": 0.05, "all methods": {"on_each_member's_sign": {"agree": 3, "disagree": 0}, "on_each_pair's_order": {"agree": 3, "disagree": 0}}, "PBE0-D3(BJ) against ωB97M-V": {"on_each_member's_sign": {"agree": 3, "disagree": 0}, "on_each_pair's_order": {"agree": 3, "disagree": 0}, "mean_difference": -0.163, "mean_absolute_difference_as_percent_of_the_mean_size": 1.9, "mean_absolute_difference_in_changes_between_members_as_percent_of_their_mean_size": 6.5}, "r²SCAN-D4 against ωB97M-V": {"on_each_member's_sign": {"agree": 3, "disagree": 0}, "on_each_pair's_order": {"agree": 3, "disagree": 0}, "mean_difference": -0.33, "mean_absolute_difference_as_percent_of_the_mean_size": 3.8, "mean_absolute_difference_in_changes_between_members_as_percent_of_their_mean_size": 8.7}, "B2GP-PLYP-D3(BJ) against ωB97M-V": {"on_each_member's_sign": {"agree": 3, "disagree": 0}, "on_each_pair's_order": {"agree": 3, "disagree": 0}, "mean_difference": 0.1, "mean_absolute_difference_as_percent_of_the_mean_size": 1.2, "mean_absolute_difference_in_changes_between_members_as_percent_of_their_mean_size": 9.4}, "CCSD(T) against ωB97M-V": {"on_each_member's_sign": {"agree": 3, "disagree": 0}, "on_each_pair's_order": {"agree": 3, "disagree": 0}, "mean_difference": -0.0567, "mean_absolute_difference_as_percent_of_the_mean_size": 0.7, "mean_absolute_difference_in_changes_between_members_as_percent_of_their_mean_size": 5.8}}}, {"quantity": "the adiabatic electron affinity, in eV", "methods_and_checks": ["Single points in PySCF, in a triple-zeta basis with diffuse functions (quadruple zeta for CCSD(T)), on ωB97X-D3(BJ) structures, with a shared spin–orbit shift and, unless the value is vertical, zero-point energy. A member may never have been made. Each ion has the lowest form that any start reached. Other isomers weren't searched for, and may lie lower. The check that follows covers only the members that are marked as within it. On 36 measured adiabatic electron affinities of transition metals' compounds (mostly oxides and carbonyls, with only two halides), ωB97M-V is off by a mean of 0.20 eV (9.8%), which passes the limit of 12% that was set beforehand, as do its trends."], "members": [{"member": "RhF(NH2) (X = F)", "note": "The doublet of RhF(NH2) lies too close to its quartet to be sure of its spin.", "ωB97M-V": 1.97, "PBE0-D3(BJ)": 1.85, "r²SCAN-D4": 1.94, "B2GP-PLYP-D3(BJ)": 2.1, "CCSD(T)": 2.14}, {"member": "RhCl(NH2) (X = Cl)", "note": "The methods disagree on the spin of RhCl(NH2): the quartet is lower in PBE0-D3(BJ) and r²SCAN-D4, by up to 0.05 eV. The relaxed RhCl(NH2) is taken as the doublet in every method.", "ωB97M-V": 2.41, "PBE0-D3(BJ)": 2.32, "r²SCAN-D4": 2.33, "B2GP-PLYP-D3(BJ)": 2.41, "CCSD(T)": 2.43}, {"member": "Rh(NH2)2 (X = NH2, amido)", "note": "The methods disagree on the spin of Rh(NH2)2⁻: in CCSD(T) the singlet, at the neutral's structure, is 0.18 eV below the relaxed triplet that is given, in electronic energy. The methods disagree on the spin of Rh(NH2)2⁻: the singlet is lower in r²SCAN-D4, by up to 0.02 eV. The relaxed Rh(NH2)2⁻ is taken as the triplet in every method. In r²SCAN-D4, B2GP-PLYP-D3(BJ) and CCSD(T) the vertical affinity is above the adiabatic one, by up to 0.19 eV in electronic energy, which a method's own lowest structures and states couldn't give. These are single points on ωB97X-D3(BJ)'s, so at least one of the two values is poor there.", "ωB97M-V": 1.25, "PBE0-D3(BJ)": 1.15, "r²SCAN-D4": 1.17, "B2GP-PLYP-D3(BJ)": 1.23}]}, {"quantity": "the peak of the total cross section for ionisation by electrons, in Å²", "methods_and_checks": ["The binary-encounter-Bethe (BEB) model, on PySCF's Hartree–Fock orbitals with its threshold moved to DFT's ionisation energy, or on G₀W₀'s levels from ωB97X-D3(BJ). Both have core potentials beyond Ne. On 1 measured peak cross section of a transition metal's compound, BEB on Hartree–Fock's levels is off by 0.30 Å² (2.0%), but that is too few to judge."], "members": [{"member": "RhF(NH2) (X = F)", "note": "The doublet of RhF(NH2) lies too close to its quartet to be sure of its spin.", "BEB on Hartree–Fock's levels": 8.13, "BEB on G₀W₀'s levels": 10.2}, {"member": "RhCl(NH2) (X = Cl)", "note": "The methods disagree on the spin of RhCl(NH2): the quartet is lower in PBE0-D3(BJ) and r²SCAN-D4, by up to 0.05 eV. The relaxed RhCl(NH2) is taken as the doublet in every method.", "BEB on Hartree–Fock's levels": 11.1, "BEB on G₀W₀'s levels": 13.1}, {"member": "Rh(NH2)2 (X = NH2, amido)", "BEB on Hartree–Fock's levels": 10.7, "BEB on G₀W₀'s levels": 13.4}], "agreement": {"BEB on G₀W₀'s levels against BEB on Hartree–Fock's levels": {"on_each_member's_sign": {"agree": 3, "disagree": 0}, "on_each_pair's_order": {"agree": 2, "disagree": 1}, "mean_difference": 2.26, "mean_absolute_difference_as_percent_of_the_mean_size": 22.6, "mean_absolute_difference_in_changes_between_members_as_percent_of_their_mean_size": 23.6}}}, {"quantity": "the mean static electronic polarisability, in Å³", "methods_and_checks": ["ωB97M-V without its VV10 term, in PySCF, with all electrons in x2c-TZVPPall and diffuse functions. The polarisability is the electronic part alone, from the dipole in small static fields. The check that follows covers only the members that are marked as within it. On 16 measured polarisabilities (of hydrides, halides, three metallocenes and OsO4), ωB97M-V is off by a mean of 0.31 Å³ (3.6%), which passes the limit of 6% that was set beforehand, as do its trends."], "members": [{"member": "RhF(NH2) (X = F)", "note": "The doublet of RhF(NH2) lies too close to its quartet to be sure of its spin.", "ωB97M-V": 7.02}, {"member": "RhCl(NH2) (X = Cl)", "note": "The methods disagree on the spin of RhCl(NH2): the quartet is lower in PBE0-D3(BJ) and r²SCAN-D4, by up to 0.05 eV. The relaxed RhCl(NH2) is taken as the doublet in every method.", "ωB97M-V": 9.33}, {"member": "Rh(NH2)2 (X = NH2, amido)", "ωB97M-V": 9.17}]}]}